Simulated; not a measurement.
{"film": "amorphous In–Ga–Zn oxide (In:Ga:Zn = 2:2:1)", "defect": "one added H", "series": "Added H atoms in amorphous In–Ga–Zn oxide (In:Ga:Zn = 2:2:1), from site to site", "method": "Plane-wave PAW DFT in our DFT code, at the one k-point (¼, ¼, ¼) and at the film's own fixed lattice. r²SCAN found the structures, with the middle of a smooth cutoff at 330 eV in the searches and then at 540 eV. HSE06, DD-PBE0 and HISS are single points at those structures, at 510 eV. DD-PBE0 has 1/ε∞ = 0.278 of exact exchange, by the film's calculated ε∞, and HISS is a double range-separated hybrid. An even number of electrons was relaxed without spin, and then tested for a lower magnetic state in r²SCAN, but in the hybrids only at saddles with a narrow gap. \"HSE06, relaxed\" is no single point, but has each structure converged again in HSE06. At each charge DFT relaxed starting structures about the site, and for a full shell that stayed there a learned potential proposed more. The lowest form at the site was taken, which needn't be the lowest in the cell. Where hops were searched, it then settled, step by step, into any lower minimum that it reaches with its electrons kept, either over less than 0.2 eV or, if that minimum is no hop away, by a way no higher than its lowest hop. Values are for the settled form unless they say otherwise. H was searched throughout one sphere, of radius 3.5 Å about an O, so its forms lie at different places. At +1 it's a hydroxyl. At −1 it was searched as H⁻ on metal, and separately as a hydroxyl beside two electrons that metals trap within 4.2 Å of the H, and a level takes the lower of those in each method unless it says otherwise. That second search mostly began by drawing two metals together as the O between them made way. It had no learned potential, hops or settling, so how fast its form arises is unknown, and charge 0 wasn't started from it. A formation energy has the Fermi level at the conduction edge, counts O from ½O₂ and H from ½H₂ at rest, and has Kumagai and Oba's correction for a charge's images. A level (q/q′) is the Fermi level at which those charges tie. Levels are counted from the same method's conduction edge in the perfect cell, with its atoms at rest, so a negative one is in the gap and a positive one in the band. That edge is at Γ, from a 2×2×2 mesh. Electrons that spread over more than a quarter of the atoms are the band's, and give no value. Atoms' shares and charges, lengths and harmonic wavenumbers are r²SCAN's. A free energy adds the ideal gas and three modes for each atom that comes or goes, and no other change in the film's vibrations or edges. To see whether the glass itself had relaxed, each full shell's form was undone, with any missing O put back in the best of up to 25 holes. A form one hop away wasn't, and may include such a gain. It's the end of one of the lowest few hops, and others may end lower. In, Ga and Zn count as bonded to O within 2.65, 2.35 and 2.5 Å, and to H within 2.45, 2.2 and 2.25. A bond to O is broken or made if it passes that by 0.15 Å on both sides. Coordinates are in Å from the O, the vacant site, the H or the middle of two H.", "film's_making": "The film is modelled by 8 cubic, periodic and stoichiometric cells of 168 atoms, with no surface and no hydrogen of their own. A learned potential cooled each from a melt, at 10 K/ps from 1,900 to 700 K, at no pressure. r²SCAN relaxed the cells to zero pressure, though a cube keeps a shear stress of about 1 GPa, and aged them: it put a vacancy (neutral, and +2) or a proton at each O, or a hydride beside each metal atom, relaxed, undid that and relaxed again, and kept any form that was over 0.04 eV lower with no O–O or metal–metal bond. A wider search can still find lower ones. A sputtered or ALD film isn't made so, and its structure may differ.", "known_errors": "At 34 sites r²SCAN's search was repeated with twice the effort and another seed. Of their 60 forms, 49 kept their energy within 0.05 eV. Seven came out lower, by up to 0.4 eV (about 30% of r²SCAN's gap), and four higher, by up to 0.75. Forms in five compositions were relaxed again in cells eight times as large, in r²SCAN at the lower cutoff and with no new search. Some bare vacancies then gave their electrons to the band, and fell by 0.4 to 1.5 eV (30% of r²SCAN's gap or more), so the small cell can hold forms that a film wouldn't. They were all three neutral ones whose filled level lay within 0.3 eV of the conduction edge, three of 13 from there to 0.7, and seven of nine at +1 within 0.6, but none of 13 deeper forms. With electrons kept at the defect, 39 levels moved by 0.05 eV (root mean square; 4% of that gap), and 81 formation energies by 0.06, but 20 others, in which more than five atoms move over 0.5 Å, by 0.18 (15%). At the same structures, 16 r²SCAN levels differed in VASP by 0.04 eV, and 40 formation energies by 0.07 (root mean squares; 3 and 5% of the gap). From each method's conduction edge, 29 levels lay on average 0.57 eV higher in r²SCAN than in the RPA with G₀W₀'s edge, and 0.40 higher in HSE06 (19 and 14% of G₀W₀'s gap). DD-PBE0's and HISS's differed from the RPA's by 2 and 5% of it (root mean squares), though their gaps are 17% wider. Those tests were made before the hydroxyl was searched at −1. With about twice the starts its energy stayed within 0.05 eV at 17 of 24 sites, fell at six, by up to 0.3 eV (about 25% of r²SCAN's gap), and rose at one, by 0.4. A site then also starts from the whole cell's other minima, which lowered about one in eight, by a median of 0.3 eV and up to 1.2. Others may be missed by as much. In cells eight times as large, 20 forms with two electrons trapped beside one H were relaxed again too. Five of the nine whose filled level lay over r²SCAN's conduction edge or within 0.3 eV of it gave them to the band, but none of 11 deeper ones. With their electrons kept, their levels moved by 0.05 eV (root mean square; 3% of r²SCAN's gap). With the hydroxyl, 13 r²SCAN levels differed in VASP by 0.02 eV (2% of the gap), and 11 lay on average 0.57 eV over the RPA's, HSE06's 0.36 over, DD-PBE0's 0.04 under and HISS's 0.06 over (19, 12, 1 and 2% of G₀W₀'s gap). The correction for images puts its whole charge at the H, which by a model of two point charges lowers its level by about 0.02 eV.", "lab_check": "We found no measured thermodynamic level or formation energy of this defect in an amorphous film, so those and their trends with composition are unchecked. r²SCAN and HSE06 make H a shallow donor in crystalline ZnO, In₂O₃ and β-Ga₂O₃, as H or muonium is observed to be, while DD-PBE0 and HISS put its (+1/−1) level 0.3 eV under β-Ga₂O₃'s conduction edge. In dense amorphous InGaZnO₄ each method makes the lowest H⁺ stabler than the lowest H⁻ up to the conduction edge, in all eight cells, and in HSE06 no neutral atom was stable at any of 58 sites, as measured carriers and muons imply. A hydroxyl beside two trapped electrons, which was searched after that check, is stabler than the cell's lowest H⁺ at the edge in one of them in DD-PBE0 and HISS, and in none in r²SCAN or HSE06. With no bar set, H⁻'s filled level there (at the 50 or so sites where it stood out from the valence band) was on average 27% shallower in HSE06 than a measured state that grows with H but may be OH's, and 3 to 6% deeper in HISS and DD-PBE0. Five of hydrogen's harmonic wavenumbers in crystalline ZnO and In₂O₃ were 5.3% from measured ones in r²SCAN (root mean square, with the stretches' anharmonicity taken out), which just misses our bar of 5%. HSE06's gap of amorphous InGaZnO₄ is 21% under measured ones, and DD-PBE0's and HISS's are 8 to 9% over.", "cell": {"atoms": "In28 Ga28 Zn14 O98", "side_Å": 12.82, "film's_density_g/cm³": 5.88}, "site": "cell 5, site 90, an O that was chosen at random, apart from its cell's others", "cell's_gap_eV": {"r²SCAN": 1.34, "HSE06": 2.47, "DD-PBE0": 3.44, "HISS": 3.39, "HSE06, relaxed": 2.51}, "calculated_static_permittivity_in_the_correction": 12.5, "charges": [{"charge": "+1", "starting_structures": "56, of which 18 went to another place or bonding", "hydrogen_is": "a hydroxyl", "hydrogen": [{"nearest_O_Å": 0.986, "next_O_Å": 1.7, "between_those_O_Å": 2.67, "nearest_O's_metals": "Zn at 1.99 Å (4 O), In at 2.15 Å (6 O)", "Bader_charge_e": 0.61}], "from_the_chosen_site_Å": 3.2, "film's_change": {"furthest_move": "Zn by 1.34 Å", "move_over_0.5_Å": "1 Zn", "bonds_broken": "1 Zn–O", "bonds_made": "1 In–O and 1 Zn–O"}, "atoms_within_3.5_Å_xyz": "H 0.00 0.00 0.00; O 0.75 -0.24 0.59; O -1.04 0.63 -1.19; Zn 1.52 1.59 0.73; Zn -0.76 -1.08 -2.12; In 0.16 -0.70 2.61; O 1.50 2.02 -1.27; Ga -0.21 2.03 -1.99; O 0.03 2.52 1.47; Ga -2.91 -0.01 -0.89; O -2.24 -1.76 -1.13; Zn 2.14 0.14 -2.21; O -1.64 -1.91 1.88; O -2.99 0.82 0.80; Ga -1.78 2.13 1.66; O 1.03 -1.67 -2.58; Zn -1.57 -2.98 0.24; O -1.54 0.64 2.96; O 3.36 -0.47 -0.81", "H's_wavenumbers_cm⁻¹": [3273, 992, 937], "formation_energy_eV": {"r²SCAN": -0.78, "HSE06": -0.64, "DD-PBE0": -0.25, "HISS": -0.3, "HSE06, relaxed": -0.61}, "of_which_the_images'_correction_in_r²SCAN_eV": 0.12, "a_lower_form_one_hop_away": {"hop": "the proton moves to another O", "barrier_in_r²SCAN_eV": 0.94, "formation_energy_eV": {"r²SCAN": -0.91, "HSE06": -0.69, "DD-PBE0": -0.29, "HISS": -0.34, "HSE06, relaxed": -0.65}}, "to_add_for_a_free_energy_eV": {"for its H, against 0.05 bar of H₂": {"100 °C": 0.44}}}, {"charge": "0", "searched_without": "any start from the hydroxyl beside trapped electrons, which with one electron may be a form too, and the lowest", "starting_structures": "2, of which 1 trapped their charge elsewhere in the film and 1 gave electrons to the conduction band", "no_form": "r²SCAN found none here, and the hybrids weren't tried."}, {"charge": "−1", "searched_as": "H⁻ on metal", "starting_structures": "45, of which 11 went to another place or bonding and 9 gave electrons to the conduction band", "hydrogen_is": "H on metal", "hydrogen": [{"nearest_O_Å": 2.631, "its_metals": "Zn at 1.64 Å (3 O), In at 1.93 Å (5 O)", "Bader_charge_e": -0.43}], "from_the_chosen_site_Å": 3.2, "film's_change": {"furthest_move": "O by 2.37 Å", "move_over_0.5_Å": "4 O, 2 Zn and 1 Ga", "bonds_broken": "2 In–O and 3 Zn–O", "bonds_made": "4 In–O and 3 Zn–O"}, "atoms_within_3.5_Å_xyz": "H 0.00 0.00 0.00; Zn 0.73 1.47 -0.07; In -0.49 -0.62 1.76; O 1.04 -1.97 1.39; O -0.65 2.58 0.65; O 0.54 -1.20 -2.41; O -1.78 0.75 -2.02; O 0.87 0.65 2.77; O 0.80 2.09 -2.02; In 2.71 -1.34 0.30; O 2.59 1.63 0.45; O -2.27 -1.88 1.05; O -2.20 0.66 2.15; Zn 1.58 0.29 -2.84; Zn -1.28 -1.10 -2.80; O 2.95 -0.29 -1.47; Ga -2.45 2.15 0.81", "H's_wavenumbers_cm⁻¹": [1543, 1073, 591], "highest_filled_Kohn–Sham_level_with_over_8%_on_H,_where_near_or_over_the_valence_edge_eV": {"r²SCAN": -1.25, "HSE06": -2.05, "DD-PBE0": -3.0, "HISS": -2.93, "HSE06, relaxed": -2.11}, "formation_energy_eV": {"r²SCAN": 1.27, "HSE06": 1.06, "DD-PBE0": 0.62, "HISS": 0.55, "HSE06, relaxed": 1.03}, "of_which_the_images'_correction_in_r²SCAN_eV": 0.09}, {"charge": "−1", "searched_as": "a hydroxyl beside two trapped electrons", "starting_structures": "98, of which 47 gave electrons to the conduction band, 23 went to another place or bonding and 4 trapped their charge elsewhere in the film", "hydrogen_is": "a hydroxyl", "hydrogen": [{"nearest_O_Å": 1.004, "next_O_Å": 1.62, "between_those_O_Å": 2.58, "nearest_O's_metals": "Ga at 1.92 Å (5 O), In at 2.29 Å (6 O), In at 2.43 Å (5 O)", "Bader_charge_e": 0.63}], "trapped_electrons": {"of_the_highest_filled_level": "Zn with 3 O has 22% (and gains 0.56 e), Zn with 3 O has 19% (and gains 0.45 e)", "closest_of_those_metals": "Zn–Zn at 2.50 Å, against 4.60 in the perfect film"}, "from_the_chosen_site_Å": 1.0, "film's_change": {"furthest_move": "Zn by 1.48 Å", "move_over_0.5_Å": "2 Zn", "bonds_broken": "2 Zn–O"}, "atoms_within_3.5_Å_xyz": "H 0.00 0.00 0.00; O -0.01 0.15 0.99; O -0.23 0.31 -1.58; Ga -1.29 1.56 1.26; Zn 1.56 1.05 -1.73; Zn 0.10 -1.56 -2.04; O 1.93 -1.55 -0.98; In 1.81 1.31 1.75; O -1.94 -1.88 -1.07; Ga -1.12 1.93 -1.87; Ga -2.59 -1.22 0.55; O 2.64 1.63 -0.23; O -2.96 0.61 0.75; O -1.37 2.83 -0.15; O -1.61 -1.98 1.89; In 0.10 -1.40 2.85; O 0.11 2.65 2.02; Ga 2.92 -1.75 0.70; O 0.61 2.77 -2.03", "H's_wavenumbers_cm⁻¹": [2968, 1059, 972], "trapped_electrons'_Kohn–Sham_level_eV": {"r²SCAN": -0.05, "HSE06": -0.52, "DD-PBE0": -1.34, "HISS": -0.93, "HSE06, relaxed": -0.7}, "formation_energy_eV": {"r²SCAN": 1.1, "HSE06": 0.92, "DD-PBE0": 0.55, "HISS": 0.75, "HSE06, relaxed": 0.86}, "of_which_the_images'_correction_in_r²SCAN_eV": 0.09, "relaxed_at_+1,_in_r²SCAN_at_the_lower_cutoff": {"over_the_form_given_at_+1_eV": 0.79, "film's_furthest_atom_from_its_first_place_Å": 0.84}}], "level_(+1/−1)_from_the_conduction_edge_eV": {"r²SCAN": 0.94, "HSE06": 0.78, "DD-PBE0": 0.4, "HISS": 0.43, "HSE06, relaxed": 0.73}, "that_level_with_each_form_at_−1_eV": {"searched as H⁻ on metal": {"r²SCAN": 1.02, "HSE06": 0.85, "DD-PBE0": 0.44, "HISS": 0.43, "HSE06, relaxed": 0.82}, "searched as a hydroxyl beside two trapped electrons": {"r²SCAN": 0.94, "HSE06": 0.78, "DD-PBE0": 0.4, "HISS": 0.53, "HSE06, relaxed": 0.73}}, "that_level_with_the_lower_forms_one_hop_away_eV": {"r²SCAN": 1.0, "HSE06": 0.8, "DD-PBE0": 0.42, "HISS": 0.45, "HSE06, relaxed": 0.76}, "stable_charge_at_the_conduction_edge,_before_any_hop": {"r²SCAN": "+1", "HSE06": "+1", "DD-PBE0": "+1", "HISS": "+1", "HSE06, relaxed": "+1"}, "those_methods_agree_on_it": true, "notes": ["At charge +1, the film doesn't go back once the defect is undone, but in r²SCAN stays 0.39 eV over where it began.", "In the first form at −1, the film doesn't go back once the defect is undone, but in r²SCAN stays 0.72 eV over where it began.", "In the second form at −1, in r²SCAN, the highest filled level lies over the conduction edge or within 0.3 eV of it, so in a larger cell the band may take its electrons."], "note_on_the_runs": "A run of rough relaxations has up to four, with the time of all and the steps of the longest.", "run_times": ["rough r²SCAN relaxations of a search, in our DFT code, 32 runs (168 to 169 atoms): 48 to 588 s each on 8 vCPUs (AMD EPYC, Intel Xeon).", "relaxations with a learned potential, and not DFT, 2 runs (169 atoms): 6 to 7 s each on one shared H100.", "r²SCAN relaxation and single point, in our DFT code, 7 runs (168 to 169 atoms): 196 to 616 s each on 8 vCPUs (AMD EPYC, Intel Xeon).", "single points in HSE06, DD-PBE0, HISS, with the search for lower states, in our DFT code, 3 runs (168 to 169 atoms): 37 to 42 s each on one H200.", "HSE06 relaxation and single point, in our DFT code, 3 runs (168 to 169 atoms): 19 to 32 s each on one H200.", "r²SCAN force constants by finite differences, in our DFT code, 3 runs (169 atoms): 268 to 769 s each on 8 vCPUs (AMD EPYC, Intel Xeon).", "the molecule H₂ in each method, in our DFT code (2 atoms): 50 s on one H200.", "rough r²SCAN relaxations of a search, in our DFT code, 27 runs (168 to 169 atoms): 143 to 2,052 s each on 4 vCPUs (AMD EPYC, Intel Xeon).", "single points in HSE06, DD-PBE0, HISS, with the search for lower states, in our DFT code (169 atoms): 47 s on one H100.", "HSE06 relaxation and single point, in our DFT code (169 atoms): 23 s on one H100.", "single points in r²SCAN, HSE06, DD-PBE0, HISS, with the search for lower states, in our DFT code (168 atoms): 125 s on one H200.", "single points in HSE06, with the search for lower states, in our DFT code (168 atoms): 35 s on one H200."]}